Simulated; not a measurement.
{"formula": "RuPS", "space_group": "P2_1/c", "property": "point defect", "of": {"defect": "Cl on S's site"}, "method": {"name": "DD-RSH-CAM supercell at one k-point, with the atoms held where r²SCAN left them after a search in PBEsol, and corrected for its size", "program": "VASP 6.6.1, with our DFT code for the band gap and the permittivities, and pydefect 0.10.1 for the correction", "known_error": "Seventeen donors' levels were 0.19 eV from measured ones on average, but the six deeper than 0.1 eV were 0.4 off and the worst 1.7."}, "notes": ["Charges from +1 to −1 were calculated, in a supercell of 72 atoms whose images lie 11.0 Å apart. There, at one mean-value k-point, away from Γ, VASP relaxed ten defect structures with PBEsol, and then, with r²SCAN, the best at each charge that the defect held. A relaxation stops, often at its first step in the second functional, once it is predicted to gain under 4 meV more in the first or 8 meV in the second, and that gain is counted. One that runs out of steps may have up to 50 meV left. The size correction (after Kumagai and Oba) uses a static permittivity of 22 to 25 by axis.", "VASP then ran DD-RSH-CAM on three of the defect's structures and on the perfect cell, with the atoms held. Those are the states that were stable in r²SCAN or might become so, and the hybrid hasn't tested any other charge. The valence-band top is the perfect cell's highest level, moved by r²SCAN's step from its k-point to the true top, and the gap of 1.0 eV is DD-RSH-CAM's by our DFT code. DD-RSH-CAM's share of exact exchange falls from 100% at short range to 6% at long range, which is the inverse of the crystal's electronic permittivity, and is half way between at 0.3 Å. Where a band edge is made of d levels whose shell isn't full, DD-RSH-CAM's gap can be far too wide: by 1 to 3 eV in the monoxides from MnO to NiO (Liu et al., 2020, J. Phys.: Condens. Matter 32, 015502). In our tests it is 0.7 eV too wide in TiO₂, whose shell is empty, and in LiCoO₂, whose cobalt has no moment, it is 6.5 eV where HSE06 gives 4.2.", "Only the nearest neighbours are listed, so longer bonds may be left out."], "caution": "The crystal's structure or ground state is in some doubt; see the notes after the results.", "structure": {"cell": {"a": 5.747, "b": 5.772, "c": 5.812, "beta": 110.7}, "sites": [["Ru", "4e", 0.226, 0.0023, 0.2073], ["P", "4e", 0.3489, 0.1216, 0.6278], ["S", "4e", 0.1646, 0.6211, 0.309]], "relaxed_in": "r²SCAN", "starting_structure": "a calculated one from the Materials Project"}, "values": {"host_band_gap_eV": 1.04, "stable_charges": [1, 0, -1], "transition_levels": [{"charges": "+1/0", "above_valence_band_eV": 0.4, "below_conduction_band_eV": 0.64}, {"charges": "0/-1", "above_valence_band_eV": 0.78, "below_conduction_band_eV": 0.26}]}, "ground_state": {"method": "r²SCAN", "program": "our DFT code", "energy_above_hull_meV_per_atom": 92, "magnetic_order": "none"}, "notes_on_the_results": {"notes": ["As the Fermi level rises through the gap, the defect's charge goes from +1 to 0, then −1. (+1/0) lies 0.40 eV above the valence-band top and 0.64 eV below the conduction-band bottom. (0/−1) lies 0.78 eV above the valence-band top and 0.26 eV below the conduction-band bottom.", "Counting from the valence-band top, the study from r²SCAN's energies, in HSE06's gap of 1.2 eV, has (+1/0) at 0.78 eV; (0/−1) at 1.10 eV. That puts (+1/0) 0.46 eV and (0/−1) 0.14 eV below HSE06's conduction-band bottom.", "At a charge of +1, it has 3 Ru at 2.33 to 2.37 Å and 1 P at 2.44 Å, where S had 1 P at 2.23 Å and 3 Ru at 2.33 Å. At a charge of 0, with one unpaired electron and 70% of the atoms' spin on two Ru, it has 3 Ru at 2.38 to 2.43 Å and 1 P at 2.40 Å, where S had 1 P at 2.23 Å and 3 Ru at 2.33 Å. At a charge of −1, it has 1 P at 2.37 Å and 3 Ru at 2.40 to 2.49 Å, where S had 1 P at 2.23 Å and 3 Ru at 2.33 Å.", "The remaining notes are on the crystal's structure and ground state.", "The crystal lies 92 meV per atom above another structure of this formula, one from our own calculations in space group P2_1/c too but with its atoms arranged differently.", "At its size, the gap in r²SCAN is typically 20 to 40% too narrow, by our tests, and can be under half the real one."]}, "run_times": {"this_property": ["Our DFT code, r²SCAN DFPT permittivity and Born charges with their ground state (12 atoms, 150 k-points, further k-points of its own for the field's response): 31 s on 16 vCPUs (AMD EPYC).", "Our DFT code, RPA@r²SCAN dielectric matrix at one q-point with its ground state (12 atoms, 4 k-points, 752 empty bands, 150 eV screening cutoff): 13 s on 16 vCPUs (AMD EPYC).", "Our DFT code, DD-RSH-CAM single point, 2 runs (12 atoms, 90 k-points): 78 to 95 s each on 16 vCPUs (AMD EPYC).", "Our DFT code, DD-RSH-CAM's screened stand-in single point with band energies (12 atoms, 90 k-points, bands at 5 k-points): 3.3 min on 16 vCPUs (AMD EPYC).", "Our DFT code, r²SCAN single point (12 atoms, 48 k-points): 8 s on 4 vCPUs (AMD EPYC).", "Our DFT code, HSE06 single point with band energies (12 atoms, 90 k-points, bands at 5 k-points): 2.1 min on 16 vCPUs (AMD EPYC).", "Our DFT code, r²SCAN single point with band energies (12 atoms, 96 k-points, bands at 4 k-points): 9 s on 4 vCPUs (AMD EPYC).", "Our DFT code, r²SCAN DFPT Γ-point phonons, permittivity and Born charges with their ground state (12 atoms, 150 k-points, further k-points of its own for the field's response): 54 s on 16 vCPUs (AMD EPYC).", "pydefect, finite-size charge corrections, 12 runs: 2 to 3 s each on 4 vCPUs (Intel Xeon), summing to 27 s.", "Its runs, timed or not, include those on the perfect crystal, and the semilocal search for the defect's structures."]}}